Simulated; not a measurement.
{"formula": "AgCuMnCl6", "space_group": "C2/c", "property": "Bader charges", "method": {"name": "r²SCAN+U (U = 3 eV on Cu and 1.7 eV on Mn), with Bader's analysis of the density", "program": "our DFT code", "known_error": "In our tests on over 100 crystals, our DFT code's and VASP's mean charges of an element differed by 0.01 e in the median, and by about 0.3 e at most, in perchlorates, where our DFT code's match a calculation with all the electrons."}, "notes": ["A Bader charge is not an oxidation state: in a salt it's usually smaller, and in an alloy it also counts how the atoms share the space.", "Our own script averages the atoms' charges, and gives any maximum of the density on a bond between two like atoms of a non-metal or metalloid to those atoms.", "Electrons between the atoms, as in an electride, count as an atom's unless the density has a maximum there.", "The remaining notes are on the crystal's structure and ground state.", "r²SCAN+U can choose the wrong magnetic order, or give one to a crystal that really has none.", "With a U, an order of the d orbitals can distort a crystal far more than it really does."], "caution": "The crystal's structure or ground state is in some doubt; see the notes after the results.", "structure": {"cell": {"a": 6.656, "b": 10.228, "c": 11.779, "beta": 91.37}, "sites": [["Ag", "4a", 0, 0, 0], ["Cu", "4e", 0, 0.3259, 0.25], ["Mn", "4e", 0, 0.665, 0.25], ["Cl", "8f", 0.124, 0.4927, 0.3662], ["Cl", "8f", 0.144, 0.1805, 0.8719], ["Cl", "8f", 0.1603, 0.1732, 0.3618]], "relaxed_in": "r²SCAN+U (U = 3 eV on Cu and 1.7 eV on Mn)", "starting_structure": "a calculated one from the Alexandria database"}, "values": {"mean_charges_e": {"Ag": 0.75, "Cu": 1.02, "Mn": 1.57, "Cl": -0.56}, "mean_basin_volumes_Å3": {"Ag": 18.9, "Cu": 10.9, "Mn": 10.0, "Cl": 26.8}}, "ground_state": {"method": "r²SCAN+U", "program": "our DFT code", "energy_above_hull_meV_per_atom": 29, "magnetic_order": "ferromagnetic", "kind_of_order_is_decided_in_this_method": false}, "notes_on_the_results": {"notes": ["The remaining notes are on the crystal's structure and ground state.", "The crystal's relaxation began in space group P-31c with 18 atoms in the primitive cell, and didn't keep that symmetry.", "The magnetic order is undecided, since the lowest states are too close to rank with confidence.", "The crystal comes out as a metal with its U, which suits insulators: a U favours moments, and an order of charges or orbitals that would open a gap can be missed."]}, "run_times": {"this_property": ["Our DFT code, r²SCAN+U single point with Bader charges (18 atoms, 256 k-points, spin-polarised): 2.6 min on 16 vCPUs (Intel Xeon)."]}}